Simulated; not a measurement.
{"formula": "TlCu2Br8", "space_group": "P-1", "property": "relaxed structure and formation energy", "method": {"name": "r²SCAN+rVV10", "program": "dft", "known_error": "On layered crystals in our tests, it missed measured formation enthalpies by 0.08 eV per atom and volumes by 1.9% on average. Its competing phases and elements may have used any of our builds. Put on one zero, their energies agreed within 0.13 meV per atom in nine of ten, but about one magnetic run in fifty ended in another state."}, "notes": ["The values with spin–orbit coupling rest on a further run, with no atom moved and the spins started along c. All the others leave it out.", "The hull is built from a list of measured and predicted phases of these elements, in the same method. Most of those were relaxed by a learned potential and then loosely by DFT, which in a few left the potential's cell as it was.", "In our tests the cohesive energies of 22 transition metals missed by 0.4 eV per atom on average, and a compound carries its elements' errors in proportion.", "Without spin–orbit coupling, which lowers free atoms of Tl, Pb, Bi and Po, the cohesive energy is too high.", "A label such as Cu1 counts that element's sites, in the structure's order.", "The formation energy is relative to hcp Tl, fcc Cu and solid Br₂.", "Our list of phases has no other structure of this formula, so none was compared.", "r²SCAN binds monovalent Cu in halides too weakly against divalent Cu and the metal, by 0.3 to 0.5 eV for each Cu atom in our tests against measurement. So it makes the real CuCl, CuBr and CuI unstable, and halides with less Cu too stable.", "Its gap is called direct or indirect in the zone of the magnetic cell, which is twice as large as the crystal's primitive cell and folds its bands.", "Without a U, the gap in r²SCAN+rVV10 of a compound with moments on an open d shell can be several times too narrow.", "r²SCAN+rVV10 can choose the wrong magnetic order, or give one to a crystal that really has none."], "caution": "Some of these results are doubtful; see the notes after them.", "values": {"formation_energy_eV_per_atom": -0.376, "energy_above_hull_meV_per_atom": 64, "cohesive_energy_eV_per_atom": 2.42, "band_gap_eV": 0.51, "gap_is_direct": false, "least_direct_gap_eV": 0.64, "density_g_per_cm3": 5.13, "volume_Å3_per_atom": 28.59, "magnetic_order": "antiferromagnetic", "kind_of_order_is_decided_in_this_method": false, "net_moment_μB_per_formula_unit": 0.0, "formation_energy_with_spin_orbit_eV_per_atom": -0.368, "band_gap_with_spin_orbit_eV": 0.49, "dimensions_of_bonding": 2, "is_polar": false, "nearest_neighbours_Å": {"Cu–Br": 2.37, "Tl–Br": 2.75}, "neighbours": {"Tl": "6 Br at 2.75 to 2.80 Å [TlBr₆ octahedron, angles 79 to 97°]", "Cu1": "5 Br (4 at 2.37 to 2.46 and 1 at 2.84 Å) [CuBr₅ square pyramid]", "Cu2": "6 Br (4 at 2.39 to 2.44, 1 at 2.86 and 1 at 3.41 Å) [CuBr₆ octahedron, uneven bonds, angles 79 to 96°]", "Br1 and Br4": "2 Cu (1 at 2.44 to 2.46 and 1 at 2.84 to 2.86 Å) and 1 Tl at 2.78 to 2.80 Å", "Br2, Br3 and Br5": "1 Cu at 2.37 to 2.40 Å and 1 Tl at 2.75 to 2.77 Å (Cu–Br–Tl 93 to 94°)", "Br6 and Br8": "1 Cu at 2.40 to 2.43 Å and 1 Br at 2.67 Å (Cu–Br–Br 139 to 154°)", "Br7": "2 Cu at 2.43 and 3.41 Å and 1 Tl at 2.78 Å"}, "shortest_distances_of_other_pairs_Å": {"Cu–Cu": 3.67, "Tl–Cu": 3.75}, "lowest_mixture_of_other_formulas": [{"formula": "CuBr2", "space_group": "C2/m", "share_of_atoms": 0.545, "formation_energy_eV_per_atom": -0.422, "structure_is_from": "the Materials Project"}, {"formula": "TlBr3", "space_group": "C2/m", "share_of_atoms": 0.364, "formation_energy_eV_per_atom": -0.577, "structure_is_by_analogy": true}, {"formula": "Br2", "share_of_atoms": 0.091}], "energy_above_that_mixture_meV_per_atom": 64}, "structure": {"cell": {"a": 6.83, "b": 7.568, "c": 12.914, "alpha": 105.61, "beta": 100.07, "gamma": 93.43}, "sites": [["Tl", "2i", 0.0843, 0.4594, 0.2528], ["Cu", "2i", 0.0505, 0.7524, 0.5324], ["Cu", "2i", 0.2527, 0.6189, 0.0222], ["Br", "2i", 0.0935, 0.3379, 0.8812], ["Br", "2i", 0.1543, 0.8203, 0.9132], ["Br", "2i", 0.1958, 0.195, 0.3547], ["Br", "2i", 0.2006, 0.4635, 0.614], ["Br", "2i", 0.2831, 0.7616, 0.4172], ["Br", "2i", 0.2938, 0.9797, 0.6711], ["Br", "2i", 0.3946, 0.4335, 0.1377], ["Br", "2i", 0.4364, 0.9016, 0.1412]], "relaxed_in": "r²SCAN+rVV10", "before_relaxation": {"source": "a calculated one from the Alexandria database", "space_group": "C2/m", "cell": {"a": 11.569, "b": 11.37, "c": 6.796, "beta": 109.47}, "sites": [["Tl", "2a", 0, 0, 0], ["Cu", "4i", 0.1959, 0, 0.6706], ["Br", "4i", 0.2363, 0, 0.3557], ["Br", "4i", 0.4265, 0, 0.8195], ["Br", "8j", 0.1077, 0.1593, 0.805]]}}, "notes_on_the_results": {"notes": ["A learned potential took the first steps in at least one of the crystal's relaxations, and DFT finished the one that gave this structure. No distortion of lower symmetry was looked for, except any that an order of spins or orbitals brings, so the crystal may be unstable against one.", "The crystal's relaxation began in space group C2/m with 11 atoms in the primitive cell, and didn't keep that symmetry.", "Through its 6 Br, Tl shares edges with 4 Cu, and a corner with 1 Cu. Through its 5 Br, Cu1 shares edges with 2 Tl and 1 Cu. Through its 6 Br, Cu2 shares edges with 2 Tl and 2 Cu, and a corner with 1 Tl.", "The strongest bonds, judged by their lengths, form layers, and the shortest contact between those is Cu–Br at 3.41 Å.", "The magnetic order is undecided, since the orders that were compared may have ended in different structures or states."]}, "run_times": {"relaxation_and_ground_state": ["The learned potential PET-MAD, first guess at the structure, which DFT may not use (11 atoms): 9 s on 4 vCPUs (Intel Xeon).", "r²SCAN+rVV10 single point, 3 runs (11 atoms): from 18 s (60 k-points, light settings) to 33 s (24 k-points, spin-polarised) on 4 vCPUs (Intel Xeon), summing to 82 s.", "r²SCAN+rVV10 single point, 35 runs (spin-polarised): from 7 s (11 atoms, 60 k-points, light settings) to 6.2 min (44 atoms, 72 k-points) on 16 vCPUs, summing to 17 min.", "r²SCAN+rVV10 relaxation, 14 runs (spin-polarised): from 10 s (11 atoms, 45 k-points, 2 steps) to 18 min (44 atoms, 72 k-points, 21 steps) on 16 vCPUs, summing to 29 min.", "r²SCAN+rVV10 single point, 13 runs (44 atoms, 12 k-points, spin-polarised, light settings): 57 s to 2.7 min each on 4 vCPUs (Intel Xeon), summing to 22 min.", "r²SCAN+rVV10 single point, 3 runs (44 atoms, spin-polarised): from 69 s (40 k-points) to 5.1 min (72 k-points) on 16 vCPUs (Intel Xeon), summing to 8.7 min.", "r²SCAN+rVV10 relaxation, 3 runs (44 atoms, spin-polarised): from 68 s (16 k-points, 2 steps) to 3.2 min (16 k-points, 7 steps) on 16 vCPUs (Intel Xeon), summing to 5.8 min.", "r²SCAN+rVV10 single point with band energies, 4 runs (44 atoms, spin-polarised): from 82 s (12 k-points, bands at 15 k-points) to 11 min (72 k-points, bands at 15 k-points) on 16 vCPUs (Intel Xeon), summing to 28 min.", "r²SCAN+rVV10+SOC single point with band energies (44 atoms, 12 k-points, bands at 15 k-points): 31 min on 16 vCPUs (Intel Xeon).", "Together these used 33 vCPU-hours."]}}